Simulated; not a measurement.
{"formula": "CaB3O3(OH)5·4H2O", "space_group": "P2_1/c", "property": "the elastic constants, and the bulk, shear and Young's moduli", "method": {"name": "small strains, starting from the crystal as relaxed in optB88-vdW", "program": "VASP 6.6.1", "run_in": "optB88-vdW", "as_run": ["VASP strained the relaxed crystal, in optB88-vdW."], "in_general": "The cell is strained slightly along each independent direction, its atoms are relaxed, and the elastic constants are read from the stresses, in the ground state's own method and magnetic order. The moduli are Hill's means for a dense polycrystal at 0 K. They say how a perfect crystal gives at first, and nothing of when it yields or breaks. Our DFT code, VASP or ABINIT gives the forces and stresses, and our own scripts fit the constants to them. Outside our DFT code they also relax the atoms, and they correct VASP's stress for its cutoff.", "caveats": ["The moduli of chains, molecules or separate atoms can depend strongly on how dispersion forces are treated. In our tests on seven such crystals, rVV10 multiplied r²SCAN's bulk modulus by 1.0 to 2.1, most in a noble gas and least in those with hydrogen bonds."]}, "notes": ["VASP strained the relaxed crystal, in optB88-vdW.", "The moduli of chains, molecules or separate atoms can depend strongly on how dispersion forces are treated. In our tests on seven such crystals, rVV10 multiplied r²SCAN's bulk modulus by 1.0 to 2.1, most in a noble gas and least in those with hydrogen bonds."], "values": {"bulk_modulus_in_GPa": 35, "shear_modulus_in_GPa": 16, "Young's_modulus_in_GPa": 41}, "structure": {"cell": {"a": 8.357, "b": 11.394, "c": 10.908, "beta": 113.12}, "sites": [["Ca", "4e", 0.1409, 0.1419, 0.0193], ["H", "4e", 0.0378, 0.7023, 0.7971], ["H", "4e", 0.1999, 0.7207, 0.0257], ["H", "4e", 0.1971, 0.0478, 0.4212], ["H", "4e", 0.1667, 0.1, 0.5912], ["H", "4e", 0.2856, 0.1024, 0.2897], ["H", "4e", 0.3347, 0.5965, 0.6507], ["H", "4e", 0.3501, 0.59, 0.8489], ["H", "4e", 0.3487, 0.1438, 0.5929], ["H", "4e", 0.3848, 0.0795, 0.8972], ["H", "4e", 0.3728, 0.7239, 0.8316], ["H", "4e", 0.3422, 0.2362, 0.3092], ["H", "4e", 0.4483, 0.6356, 0.1944], ["H", "4e", 0.5022, 0.6515, 0.4828], ["B", "4e", 0.0145, 0.5272, 0.7507], ["B", "4e", 0.188, 0.6092, 0.4441], ["B", "4e", 0.2387, 0.581, 0.2303], ["O", "4e", 0.0017, 0.6528, 0.7168], ["O", "4e", 0.0354, 0.5346, 0.3775], ["O", "4e", 0.1026, -0.0046, 0.6804], ["O", "4e", 0.1173, 0.7234, 0.4636], ["O", "4e", 0.195, 0.4968, 0.8424], ["O", "4e", 0.2201, 0.151, 0.5436], ["O", "4e", 0.2926, 0.6262, 0.3581], ["O", "4e", 0.325, 0.6089, 0.149], ["O", "4e", 0.2995, 0.55, 0.5681], ["O", "4e", 0.3367, 0.1674, 0.2522], ["O", "4e", 0.3826, 0.1537, 0.9413], ["O", "4e", 0.4255, 0.6478, 0.8267]], "relaxed_in": "optB88-vdW", "starting_structure": "one from the Crystallography Open Database (Clark, Acta Crystallographica, 1959, doi:10.1107/S0365110X59000457), to which we added H by geometry"}, "notes_on_the_results": {"notes": ["Elastic constants in GPa (atoms relaxed under strains of about 1%, x along a and y in the plane of a and b): C₁₁ = 64.5, C₁₂ = 21.5, C₁₃ = 20.8, C₂₂ = 51.5, C₂₃ = 30.6, C₃₃ = 53.4, C₄₄ = 26.2, C₅₅ = 10.8, C₆₆ = 15.7, C₁₅ = 1.3, C₂₅ = 0.7, C₃₅ = −2.9, C₄₆ = −1.7.", "A polycrystal, by Hill's mean: bulk modulus 35.0 GPa, shear modulus 15.8 GPa, Young's modulus 41.3 GPa, Poisson's ratio 0.30."]}, "run_times": {"this_calculation": ["The learned potential PET-OMat, finite-difference Hessian to precondition DFT's relaxation, 9 runs (116 atoms): 49 to 96 s each on 4 vCPUs, summing to 10 min.", "VASP, optB88-vdW relaxation in a fixed cell for the elastic constants, 9 runs (116 atoms, 24 k-points): from 31 min (2 steps) to 2.6 h (4 steps) on 32 vCPUs, summing to 13 h.", "Together these used 402 vCPU-hours."]}}